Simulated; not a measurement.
{"formula": "Cs2Cu2F7", "space_group": "C2/m", "property": "altermagnetism and spin splitting", "method": {"name": "r²SCAN", "program": "dft", "known_error": "Its classing of a given order agreed with a second analysis for all 137 antiferromagnets in our tests, so it is as sure as the calculated order and structure."}, "notes": ["These values belong to the calculated collinear order, which may well not be the real one, and another order would have others.", "The remaining notes are on the crystal's structure and ground state.", "r²SCAN can choose the wrong magnetic order, or give one to a crystal that really has none."], "caution": "The crystal's structure or ground state is in some doubt; see the notes after the results.", "values": {"is_altermagnet": false, "largest_spin_moment_within_a_sphere_μB": 0.37}, "structure": {"cell": {"a": 6.357, "b": 13.409, "c": 4.837, "beta": 114.06}, "sites": [["Cs", "4g", 0, 0.1706, 0], ["Cu", "4i", 0.3252, 0, 0.6646], ["F", "2c", 0, 0, 0.5], ["F", "4i", 0.3547, 0, 0.177], ["F", "8j", 0.184, 0.3662, 0.3376]], "relaxed_in": "r²SCAN", "starting_structure": "a calculated one from the Alexandria database"}, "ground_state": {"method": "r²SCAN", "program": "dft", "energy_above_hull_meV_per_atom": 70, "magnetic_order": "antiferromagnetic", "kind_of_order_is_decided_in_this_method": false}, "notes_on_the_results": {"notes": ["In the calculated order, spins are parallel out to 3.10 Å, and opposed in all of the Cu–Cu pairs at 3.22 Å and in none at 3.78 Å. The real crystal's pattern can be another.", "It isn't an altermagnet, since a translation takes one spin's atoms to the other's, which makes the two spins' bands the same at every k-point. None of the orders that were searched is one.", "The remaining notes are on the crystal's structure and ground state.", "The magnetic order is undecided, since the lowest states are too close to rank with confidence.", "The gap depends on the order: in r²SCAN and on the same k-points, another state, with a net moment of 1.0 μB per formula unit, has a gap that is 0.18 eV narrower.", "Without a U, the gap in r²SCAN of a compound with moments on an open d shell can be several times too narrow."]}}